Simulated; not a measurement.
{"formula": "BaSrCaWO6", "space_group": "Cm", "property": "phonon spectrum", "method": {"name": "harmonic phonons by finite displacements in r²SCAN", "program": "Our DFT code for the forces and phonopy 4.13 for the interpolation, with our own scripts for the force constants and sums", "known_error": "In our tests of r²SCAN, 11 of 136 crystals with a measured structure had an imaginary mode, and in 7 crystals whose lowest mode was at 20i to 73i cm⁻¹, VASP's lay within 9 cm⁻¹ of it."}, "notes": ["The force constants are from frozen waves at 6 distinct wavevectors, on a superlattice that is at least 11 Å across.", "The LO–TO splitting is from Born charges and ε∞ found by perturbation theory in our DFT code with r²SCAN.", "The optical frequencies at Γ are without the shift of the longitudinal modes.", "The zone's boundary is listed only where a wave doubles the cell.", "The dispersion's lines are in the reciprocal axes of the conventional cell, and run from Γ up to the wave that doubles the primitive cell. A point with * is interpolated, which is least sure for the lowest branches, and can make a real mode imaginary. At ζ = 0 the longitudinal modes have their shift for that direction.", "A negative frequency is an imaginary one.", "Wavevectors q are in the reciprocal axes of the conventional cell.", "The values leave out spin–orbit coupling.", "The remaining notes are on the crystal's structure and ground state.", "In a wide-gap oxide of Ti, V, Nb, Ta, Mo or W, the gap in r²SCAN is typically 0 to 15% below the measured edge of absorption, by our tests."], "caution": "Some of these results are doubtful; see the notes after them.", "structure": {"cell": {"a": 10.121, "b": 5.87, "c": 5.92, "beta": 125.15}, "sites": [["Ba", "2a", 0, 0, 0], ["Sr", "2a", 0.4975, 0, 0.4826], ["Ca", "2a", 0.2501, 0, 0.747], ["W", "2a", 0.7487, 0, 0.2472], ["O", "2a", 0.5236, 0, 0.9388], ["O", "2a", 0.976, 0, 0.5315], ["O", "4b", 0.2093, 0.2769, 0.4419], ["O", "4b", 0.2861, 0.2605, 0.0681]], "relaxed_in": "r²SCAN", "starting_structure": "a calculated one from the Materials Project"}, "values": {"has_imaginary_modes": true, "most_imaginary_frequency_cm-1": -52, "most_imaginary_at": "q = (1, 0, 0)", "highest_frequency_cm-1": 827, "optical_frequencies_at_gamma_cm-1": [-7, 89, 113, 116, 121, 122, 126, 141, 203, 204, 217, 241, 263, 265, 281, 299, 313, 324, 414, 426, 435, 566, 567, 586, 588, 594, 824], "highest_longitudinal_frequency_at_gamma_cm-1": 825, "frequencies_at_zone_boundary_cm-1": {"q = (1, 0, 0)": [-52, 69, 77, 91, 102, 103, 120, 128, 129, 135, 162, 208, 224, 237, 245, 266, 272, 277, 348, 372, 387, 407, 435, 461, 564, 574, 589, 601, 701, 818], "q = (0, 0, 1/2)": [29, 68, 68, 76, 92, 101, 107, 130, 138, 152, 157, 195, 201, 241, 265, 267, 283, 295, 314, 315, 399, 408, 432, 467, 555, 570, 596, 607, 725, 822], "q = (1, 0, 1/2)": [44, 69, 72, 89, 92, 97, 105, 120, 146, 151, 157, 193, 204, 260, 265, 267, 274, 288, 303, 332, 403, 411, 434, 463, 559, 561, 597, 604, 730, 821], "q = (1/2, 1/2, 0)": [59, 65, 80, 93, 94, 105, 120, 134, 146, 152, 165, 196, 235, 247, 258, 265, 276, 282, 321, 338, 401, 406, 421, 451, 555, 565, 600, 610, 729, 819], "q = (1/2, 1/2, 1/2)": [71, 73, 80, 88, 92, 97, 110, 116, 125, 146, 198, 209, 220, 222, 233, 255, 274, 286, 354, 358, 395, 400, 440, 454, 564, 570, 585, 607, 703, 817]}, "dispersion_cm-1": {"(ζ, 0, 0)": {"ζ = 0": [-7, 0, 0, 0, 89, 113, 116, 122, 126, 141, 145, 203, 204, 217, 263, 265, 271, 291, 299, 323, 413, 414, 426, 436, 567, 585, 588, 590, 721, 825], "ζ = 1/2*": [-47, 59, 72, 90, 96, 103, 115, 119, 133, 136, 151, 206, 213, 236, 257, 272, 272, 279, 318, 338, 405, 418, 430, 446, 568, 585, 592, 594, 720, 826], "ζ = 5/6*": [-52, 70, 77, 91, 102, 102, 121, 127, 130, 140, 154, 211, 217, 242, 244, 267, 273, 276, 343, 366, 391, 410, 434, 459, 565, 576, 590, 599, 705, 820], "ζ = 1": [-52, 69, 77, 91, 102, 103, 120, 128, 129, 135, 162, 208, 224, 237, 245, 266, 272, 277, 348, 372, 387, 407, 435, 461, 564, 574, 589, 601, 701, 818]}, "(0, ζ, 0)": {"ζ = 0": [0, 0, 0, 43, 89, 116, 121, 121, 126, 139, 141, 203, 205, 225, 241, 263, 281, 294, 313, 324, 399, 414, 426, 435, 566, 586, 586, 594, 720, 824], "ζ = 1/2*": [56, 65, 83, 91, 99, 114, 116, 125, 143, 145, 169, 204, 235, 239, 255, 265, 270, 278, 328, 344, 376, 420, 432, 444, 560, 569, 578, 614, 719, 815], "ζ = 1": [-52, 69, 77, 91, 102, 103, 120, 128, 129, 135, 162, 208, 224, 237, 245, 266, 272, 277, 348, 372, 387, 407, 435, 461, 564, 574, 589, 601, 701, 818]}, "(0, 0, ζ)": {"ζ = 0": [-7, 0, 0, 0, 89, 113, 116, 122, 124, 126, 152, 203, 204, 217, 245, 265, 278, 291, 299, 321, 414, 421, 432, 435, 567, 575, 588, 594, 725, 825], "ζ = 1/6*": [-32, 33, 51, 60, 99, 112, 116, 118, 125, 125, 142, 200, 204, 224, 251, 271, 282, 292, 297, 318, 411, 417, 430, 445, 564, 572, 590, 599, 724, 826], "ζ = 1/4*": [-28, 48, 63, 81, 105, 105, 113, 120, 126, 132, 135, 198, 203, 230, 257, 274, 283, 293, 298, 315, 408, 414, 431, 453, 561, 570, 592, 603, 723, 825], "ζ = 1/2": [29, 68, 68, 76, 92, 101, 107, 130, 138, 152, 157, 195, 201, 241, 265, 267, 283, 295, 314, 315, 399, 408, 432, 467, 555, 570, 596, 607, 725, 822]}}, "density_of_states": {"bin_width_cm-1": 50, "percent_of_modes": [2, 15, 16, 4, 10, 12, 5, 4, 8, 2, 0, 10, 3, 0, 3, 0, 3], "percent_imaginary": 0.5}, "mean_frequency_cm-1": null, "zero_point_energy_meV_per_atom": null, "vibrational_entropy_J_per_K_mol_atoms": null, "isochoric_heat_capacity_J_per_K_mol_atoms": null}, "ground_state": {"method": "r²SCAN", "program": "our DFT code", "energy_above_hull_meV_per_atom": 14, "magnetic_order": "none"}, "notes_on_the_results": {"notes": ["There are imaginary modes at 2 of the 6 wavevectors that were calculated. The lowest calculated mode is 52i cm⁻¹ at the zone-boundary point q = (1, 0, 0). It has 55% of its kinetic energy on Sr and 40% on O, and moves the atoms mostly along b. So the crystal would distort at 0 K, unless zero-point motion prevents it. Heat can make such a structure stable, which harmonic phonons can't show.", "The sums over the modes don't count as values, since they need every mode to be real. With every imaginary mode, which is 0.5% of all, taken as a real one of the same size, the sums over the zone give a mean frequency of 304 cm⁻¹, a zero-point energy of 56.5 meV per atom, and at 298 K an entropy of 24.9 and a heat capacity of 20.2 J/(K·mol of atoms). The lowest gap in the spectrum runs from 467 to 552 cm⁻¹."]}, "run_times": {"this_property": ["Our DFT code, r²SCAN single point, 37 runs (10 atoms, 128 k-points): 19 to 23 s each on 4 vCPUs (AMD EPYC), summing to 13 min.", "Our DFT code, r²SCAN single point, 116 runs (20 atoms, 64 k-points): 8 to 17 s each on 16 vCPUs (AMD EPYC), summing to 22 min.", "Our DFT code, r²SCAN DFPT permittivity and Born charges with their ground state (10 atoms, 4×4×4 k-mesh, further k-points of its own for the field's response): 10 s on 16 vCPUs (AMD EPYC).", "phonopy, phonon spectrum and thermal properties from given force constants (10 atoms): 5 s on 4 vCPUs (AMD EPYC).", "phonopy, phonon density of states from given force constants (10 atoms): 3 s on 4 vCPUs (AMD EPYC).", "phonopy, phonon dispersion from given force constants (10 atoms): 1 s on 4 vCPUs (AMD EPYC).", "Together these used 6.9 vCPU-hours."]}}